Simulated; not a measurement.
{"formula": "Fe2Sn3", "space_group": "P-4c2", "property": "relaxed structure and formation energy", "method": {"name": "r²SCAN", "program": "dft", "known_error": "On magnetic metals in our tests, it missed measured formation enthalpies by 0.08 eV per atom and volumes by 2% on average. Its competing phases and elements may have used any of our builds. Put on one zero, their energies agreed within 0.13 meV per atom in nine of ten, but about one magnetic run in fifty ended in another state."}, "notes": ["A learned potential took the relaxation's first steps, and DFT finished it. No distortion of lower symmetry was looked for, except any that an order of spins or orbitals brings, so the crystal may be unstable against one.", "The values with spin–orbit coupling rest on a further run, with no atom moved and the spins started along c. All the others leave it out.", "The hull is built from a list of measured and predicted phases of these elements, in the same method. Most of those were relaxed by a learned potential and then loosely by DFT, which in a few left the potential's cell as it was.", "In our tests the cohesive energies of 22 transition metals missed by 0.4 eV per atom on average, and a compound carries its elements' errors in proportion.", "A label such as Fe1 counts that element's sites, in the structure's order.", "The formation energy is relative to ferromagnetic bcc Fe and grey Sn.", "Our list of phases has no other structure of this formula, so none was compared.", "r²SCAN puts the magnetic metals Cr, Fe and Co too low in energy beside many of their compounds, so one that has been made can seem unstable, most of all where that element is among its competing phases. In our tests, the formation energies of CoSb, Co₂P, Zr₂Co, HfCo₂, FeGe, FeSi and Cr₃Si lay about 0.1 to 0.2 eV per atom above measured ones, but those of Pt's alloys with Cr or Fe (CrPt₃, FePt, FePt₃ and Fe₃Pt) lay about as far below. r²SCAN puts grey tin, the reference for Sn, about 0.1 eV per atom too far below white tin, the metal (against the real difference in Mehl et al., arXiv:2010.07168). So a metal's formation energy can be about 0.1 eV too high for each Sn atom, as our fit to measured intermetallics also finds, with a wide scatter. That changes its energy above the hull only where elemental Sn is a competing phase.", "r²SCAN can give a metal moments that are too large, or that the real one lacks, and can choose the wrong order."], "caution": "Some of these results are doubtful; see the notes after them.", "values": {"formation_energy_eV_per_atom": 0.273, "energy_above_hull_meV_per_atom": 273, "cohesive_energy_eV_per_atom": 3.55, "band_gap_eV": 0.0, "states_at_fermi_level_per_eV_per_atom": 0.09, "unenhanced_sommerfeld_coefficient_mJ_per_K2_per_mol_of_atoms": 0.21, "density_g_per_cm3": 8.16, "volume_Å3_per_atom": 19.03, "magnetic_order": "ferrimagnetic", "kind_of_order_is_decided_in_this_method": true, "net_moment_μB_per_formula_unit": 0.0, "formation_energy_with_spin_orbit_eV_per_atom": 0.275, "band_gap_with_spin_orbit_eV": 0.0, "states_at_fermi_level_with_spin_orbit_per_eV_per_atom": 0.09, "dimensions_of_bonding": 3, "is_polar": false, "nearest_neighbours_Å": {"Fe–Sn": 2.58}, "neighbours": {"Fe1": "6 Sn (4 at 2.58 and 2 at 2.77 Å) [octahedron, angles 79 to 101°]", "Fe2": "8 Sn (4 at 2.64 and 4 at 2.96 Å)", "Fe3": "8 Sn (6 at 2.58 to 2.73 and 2 at 3.36 Å) and 4 Fe at 3.34 Å", "Sn1": "5 Fe (2 at 2.58, 1 at 2.77 and 2 at 2.96 Å) and 3 Sn (2 at 3.15 and 1 at 3.22 Å)", "Sn2": "5 Fe (4 at 2.58 to 2.73 and 1 at 3.36 Å) and 3 Sn (1 at 3.15 and 2 at 3.27 Å)"}, "lowest_mixture_of_other_formulas": [{"formula": "Sn", "share_of_atoms": 0.6}, {"formula": "Fe", "share_of_atoms": 0.4}], "energy_above_that_mixture_meV_per_atom": 273}, "structure": {"cell": {"a": 6.192, "c": 9.928}, "sites": [["Fe", "2a", 0, 0, 0.25], ["Fe", "2d", 0.5, 0.5, 0], ["Fe", "4i", 0, 0.5, 0.1249], ["Sn", "4e", 0.3164, 0.3164, 0.25], ["Sn", "8j", 0.1629, 0.277, 0.9159]], "relaxed_in": "r²SCAN", "before_relaxation": {"source": "a guess, made by putting other elements into a known structure and scaling its cell", "space_group": "P-4c2", "cell": {"a": 5.894, "c": 9.468}, "sites": [["Fe", "2a", 0, 0, 0.25], ["Fe", "2d", 0.5, 0.5, 0], ["Fe", "4i", 0, 0.5, 0.125], ["Sn", "4e", 0.323, 0.323, 0.25], ["Sn", "8j", 0.155, 0.284, 0.917]]}}, "notes_on_the_results": {"notes": ["The states at the Fermi level are averaged over about 0.1 eV. Its bands overlap so little that this average may be what gives it most of them, so they and the Sommerfeld coefficient are only rough.", "Any gap is under 0.05 eV, as the valence and conduction bands touch or nearly do.", "With spin–orbit coupling it has no gap, as the valence and conduction bands, of both spins together, overlap by at least 0.02 eV. Without it there is none, as they overlap by at least 0.02 eV. The two overlaps come from different k-points, so a change in them needn't all be the coupling's."]}, "run_times": {"relaxation_and_ground_state": ["The learned potential PET-OMat, first guess at the structure, which DFT may not use (20 atoms): 13 s on 4 vCPUs (Intel Xeon).", "r²SCAN single point, 2 runs (20 atoms): 28 s (128 k-points, light settings) and 35 s (36 k-points, spin-polarised) on 4 vCPUs (AMD EPYC).", "r²SCAN single point, 46 runs (20 atoms, spin-polarised): from 16 s to 77 s (both of those: 128 k-points, light settings) on 16 vCPUs, summing to 34 min.", "r²SCAN relaxation, 5 runs (20 atoms, spin-polarised): from 33 s (100 k-points, 5 steps) to 2.1 min (100 k-points, 9 steps) on 16 vCPUs (AMD EPYC), summing to 5.9 min.", "r²SCAN single point with band energies, 3 runs (20 atoms, 256 k-points, spin-polarised): from 65 s (bands at 37 k-points) to 2.6 min (bands at 212 k-points) on 16 vCPUs (AMD EPYC), summing to 4.9 min.", "r²SCAN single point with density of states (20 atoms, 75 k-points, 600-point k-mesh for the density of states, spin-polarised): 67 s on 16 vCPUs (AMD EPYC).", "r²SCAN+SOC single point with density of states (20 atoms, 75 k-points, 600-point k-mesh for the density of states): 15 min on 16 vCPUs (AMD EPYC).", "r²SCAN+SOC single point with band energies (20 atoms, 75 k-points, bands at 16 k-points): 64 s on 16 vCPUs (AMD EPYC).", "Together these used 17 vCPU-hours."]}}